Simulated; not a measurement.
{"material": "amorphous Ge₁₃Se₅₅Te₃₂", "nominal_atomic_percent": {"Ge": 13.0, "Se": 55.0, "Te": 32.0}, "how_its_cells_were_made": "A learned potential (a NEP) cooled 6 melts of about 100 atoms (starting temperature 1200 K) at 0.7 K/ps, under 0.3 GPa, and another, PET-MAD, annealed them. VASP, in r²SCAN+rVV10 without spin, then relaxed each glass's atoms and volume at 0 K. The melts were cooled under a load, which was chosen to bring six trial glasses near their measured densities. So fast a quench leaves more disorder than a real glass has, and the composition may really crystallise or unmix.", "cell": "Number 3 of 6. One cell's values scatter about the glass's.", "atoms_in_the_cell": {"Ge": 13, "Se": 55, "Te": 32}, "structure": {"method": "A learned potential's quench, last relaxed in r²SCAN+rVV10 by our DFT code.", "cubic_cell_side_angstrom": 14.798, "positions_angstrom": {"Ge": [[1.29, 8.87, 5.8], [13.34, 2.19, 3.38], [0.61, 11.48, 3.42], [1.89, 6.39, 1.88], [0.01, 2.11, 6.16], [4.37, 5.82, 9.9], [12.68, 13.69, 2.6], [7.13, 4.71, 9.13], [3.06, 8.88, 11.17], [11.91, 3.9, 12.23], [8.51, 12.85, 5.67], [7.28, 0.85, 8.04], [4.01, 7.73, 3.75]], "Se": [[2.46, 4.63, 10.57], [12.62, 1.39, 5.52], [9.04, 2.01, 12.52], [9.95, 13.62, 11.11], [14.32, 6.3, 1.95], [0.76, 6.68, 6.6], [3.06, 8.47, 1.67], [6.45, 12.79, 4.51], [13.64, 5.37, 12.91], [6.29, 5.35, 11.27], [11.11, 0.29, 9.72], [5.19, 5.0, 7.8], [11.67, 4.18, 9.87], [6.55, 1.57, 3.09], [11.87, 9.64, 6.63], [4.73, 9.35, 12.8], [0.65, 14.52, 13.71], [6.81, 9.67, 3.65], [0.66, 3.13, 4.11], [6.17, 10.68, 7.41], [8.47, 11.27, 7.51], [8.48, 2.77, 8.86], [8.0, 12.69, 1.62], [7.96, 7.21, 0.37], [13.85, 12.88, 4.53], [2.8, 5.72, 4.0], [10.59, 14.54, 3.23], [9.05, 0.2, 6.51], [10.92, 8.61, 2.9], [9.69, 4.23, 13.11], [5.32, 12.72, 6.62], [6.35, 7.35, 3.69], [3.34, 11.7, 0.66], [2.83, 12.05, 4.17], [5.29, 1.38, 6.82], [8.63, 6.51, 8.71], [0.08, 3.69, 7.94], [2.43, 11.29, 8.38], [10.21, 12.09, 4.19], [0.01, 14.38, 9.01], [2.5, 4.99, 0.06], [3.64, 9.2, 5.57], [1.55, 7.36, 12.1], [12.49, 1.72, 12.91], [11.67, 3.61, 2.38], [13.35, 2.55, 9.32], [0.52, 10.68, 7.14], [6.86, 14.2, 9.89], [14.49, 7.38, 8.58], [3.95, 8.04, 9.16], [0.03, 9.19, 3.82], [13.96, 0.66, 1.67], [3.4, 1.52, 12.32], [1.84, 10.91, 10.65], [12.56, 11.89, 1.1]], "Te": [[11.29, 13.14, 13.32], [9.76, 9.44, 5.11], [9.56, 7.91, 13.14], [3.5, 2.33, 9.87], [8.62, 10.53, 12.81], [9.41, 0.72, 14.67], [0.89, 9.23, 13.86], [2.75, 13.86, 11.78], [1.38, 0.01, 6.9], [8.89, 6.13, 6.22], [6.73, 14.34, 0.1], [4.34, 13.98, 9.41], [12.02, 7.44, 8.02], [14.28, 4.28, 0.35], [3.65, 14.17, 0.82], [2.77, 14.47, 3.51], [5.81, 3.48, 14.32], [13.59, 12.42, 11.87], [0.31, 1.99, 12.69], [12.48, 13.62, 8.12], [4.57, 2.56, 1.8], [12.91, 8.97, 13.98], [12.36, 8.34, 11.36], [9.77, 3.08, 4.01], [0.55, 11.83, 0.82], [9.72, 6.54, 2.15], [6.45, 3.0, 5.2], [7.54, 10.19, 1.08], [12.45, 10.85, 9.97], [10.99, 4.33, 6.12], [4.94, 6.02, 0.03], [6.42, 10.44, 11.18]]}}, "density": {"method": "The volume that VASP's r²SCAN+rVV10 gave after the learned potential's quench.", "known_error": "It was about 4% under the measured density in 32 chalcogenide glasses and films.", "g_per_cm3": 4.8}, "thermal_conductivity": {"method": "Calculated by the harmonic theory of Allen and Feldman, in r²SCAN+rVV10 without spin, by our plane-wave PAW DFT code. That relaxed the cell's atoms again at its volume, to 0.003 eV/Å, and found its force constants by perturbation theory, at 300 eV and Γ. They were interpolated to 4×4×4 wavevectors. The long-ranged forces of the Born charges are left out in this cell, where the filled and empty levels at that k-point, which may be a defect's, lie within 0.5 eV, and the levels there are smeared by 0.05 eV. A mode's diffusivity sums its couplings to the others by the heat flux, and we gave that sum's delta function a Gaussian's standard deviation of 0.32 meV, which is four spacings of the lower half of the modes. The modes have Bose–Einstein statistics, and the structure is frozen at every temperature. Anharmonicity, the long free paths of sound waves, any electrons' heat and a film's interfaces are left out.", "known_error": "It usually reads low, and it failed its check on changes. For about 35 chalcogenide glasses and films at room temperature, it gave a median of about 0.75 of the measured value, and 0.6 to 1.15 for eight in ten. Most bulk selenides read about 0.7, as did Ge₂Sb₂Te₅, the best-measured film, while one laboratory's films and two Te-rich glasses mostly read high. It followed the changes among bulk Ge–Ga–Se glasses, but among like tellurides it did worse than assuming none. Other temperatures are unchecked, and many such glasses soften or crystallise below 600 K.", "cautions": ["Some of these results are doubtful; see the notes after them."], "at_300_k_w_per_m_k": 0.135, "along_x_y_and_z_at_300_k_w_per_m_k": [0.133, 0.136, 0.138], "by_temperature_w_per_m_k": {"100 K": 0.127, "150 K": 0.132, "200 K": 0.134, "250 K": 0.135, "300 K": 0.135, "400 K": 0.136, "500 K": 0.136, "600 K": 0.136}, "notes_on_the_results": {"cautions": ["In this cell, some interpolated modes away from Γ are imaginary, and are left out."]}}, "run_times": ["r²SCAN+rVV10 relaxation, perturbation theory and Allen–Feldman sums in our DFT code (100 atoms): 2,964 s on 16 vCPUs (AMD EPYC)."]}